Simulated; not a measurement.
{"formula": "CaCrO3", "space_group": "C2/c", "property": "band gap", "method": {"name": "HSE06, without phonons or spin–orbit coupling", "program": "dft", "known_error": "In our tests on 44 magnetic insulators of 3d metals, HSE06 missed the measured gap, mostly an edge of absorption, by 0.7 eV on average, and was usually too wide."}, "notes": ["Whether the gap is direct is judged in the zone of the magnetic cell, which is twice as large as the crystal's primitive cell and folds its bands.", "HSE06 can hold up moments and open a false gap in a compound that is really a metal, as many with one d electron or a mixed valence are.", "The remaining notes are on the crystal's structure and ground state.", "r²SCAN+U can choose the wrong magnetic order, or give one to a crystal that really has none.", "With a U, an order of the d orbitals can distort a crystal far more than it really does."], "caution": "The crystal's structure or ground state is in some doubt; see the notes after the results.", "structure": {"cell": {"a": 9.036, "b": 5.354, "c": 5.335, "beta": 125.67}, "sites": [["Ca", "4e", 0, 0.2414, 0.25], ["Cr", "4c", 0.25, 0.25, 0], ["O", "4e", 0, 0.6779, 0.25], ["O", "8f", 0.2105, 0.0032, 0.6979]], "relaxed_in": "r²SCAN+U (U = 1 eV on Cr)", "starting_structure": "a calculated one from the Open Quantum Materials Database"}, "values": {"band_gap_eV": 1.84, "gap_type": "direct", "least_direct_gap_eV": 1.84, "sizes_of_the_largest_moments_within_atomic_spheres_μB": {"Cr": 1.64}}, "measured": ["Measured on CaCrO3 (Pnma): ordered moment 1.2 μB (for Cr, at a low temperature, by neutron diffraction, on a powder).", "Measured on CaCrO3 (orthorhombic GdFeO3-type perovskite, Pnma): ordered moment 1.38 μB (powder, for Cr, 1.8 K, zero-field muon spin rotation)."], "ground_state": {"method": "r²SCAN+U", "program": "dft", "energy_above_hull_meV_per_atom": 56, "band_gap_eV": 0.36, "magnetic_order": "antiferromagnetic"}, "notes_on_the_results": {"notes": ["The remaining notes are on the crystal's structure and ground state.", "The crystal's relaxation began in space group R-3c with 10 atoms in the primitive cell, and didn't keep that symmetry.", "Another structure of this formula, one from the Materials Project in space group Pnma, lies 11 meV per atom below the crystal."]}, "run_times": {"this_property": ["HSE06 single point with band energies (20 atoms, 36 k-points, bands at 7 k-points, spin-polarised): 39 s on 16 vCPUs (AMD EPYC)."]}}